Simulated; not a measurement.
{"formula": "Ca3Fe3N5", "space_group": "P-1", "property": "band gap and magnetic moments under pressure", "method": {"name": "r²SCAN, from cells of slightly less and more volume with the shape and atoms relaxed, at 0 K", "program": "dft", "known_error": "In our tests of r²SCAN on nine mostly stiff crystals without moments, the gap's dE/d ln V was on average 1.0 eV from the measured one and its dE/dP 7 meV per GPa, though a soft crystal's error per GPa can be many times that, and those tests say nothing of a magnet's slopes."}, "notes": ["The remaining notes are on the crystal's structure and ground state.", "r²SCAN can choose the wrong magnetic order, or give one to a crystal that really has none."], "caution": "The crystal's structure or ground state is in some doubt; see the notes after the results.", "structure": {"cell": {"a": 5.647, "b": 6.917, "c": 8.356, "alpha": 107.87, "beta": 106.69, "gamma": 94.9}, "sites": [["Ca", "2i", 0.1556, 0.1637, 0.1985], ["Ca", "2i", 0.1719, 0.372, 0.8873], ["Ca", "2i", 0.3051, 0.9173, 0.6029], ["Fe", "2i", 0.1972, 0.4478, 0.5696], ["Fe", "2i", 0.3874, 0.6289, 0.291], ["Fe", "2i", 0.4073, 0.825, 0.975], ["N", "2i", 0.1099, 0.5681, 0.3793], ["N", "2i", 0.245, 0.7331, 0.1099], ["N", "2i", 0.2525, 0.027, 0.8899], ["N", "2i", 0.327, 0.1994, 0.5066], ["N", "2i", 0.4747, 0.6038, 0.7936]], "relaxed_in": "r²SCAN", "starting_structure": "a calculated one from the Materials Project"}, "values": {"gap_slope_with_pressure_meV_per_GPa": -19.5, "gap_slope_with_log_volume_eV": 2.12, "least_direct_gap_slope_with_log_volume_eV": 2.06, "log_moment_slope_with_log_volume": 0.54, "hydrostatic_bulk_modulus_GPa": 109}, "ground_state": {"method": "r²SCAN", "program": "dft", "energy_above_hull_meV_per_atom": 0, "band_gap_eV": 0.82, "magnetic_order": "antiferromagnetic"}, "notes_on_the_results": {"notes": ["With 2% less and more volume (steps of 0.02 in ln V), and the shape and atoms relaxed, in the same magnetic order, the pressure changes by +2.26 and −2.09 GPa, which is a bulk modulus of 109 GPa. Each 1% of volume changes a by 0.27%, b by 0.36% and c by 0.33%, and the angles too.", "The r²SCAN gap changes by −44 meV when squeezed and by +41 meV when stretched, so dE/d ln V is 2.12 eV and dE/dP is −19.5 meV per GPa.", "The least direct gap changes by −42 meV when squeezed and by +40 meV when stretched, so its dE/d ln V is 2.06 eV and its dE/dP is −18.9 meV per GPa.", "The integral of the spin density's size, which is 0.97 μB per atom, changes by −1.11% when squeezed and by +1.05% when stretched, so d ln m/d ln V is 0.54.", "The remaining notes are on the crystal's structure and ground state.", "Without a U, the gap in r²SCAN of a compound with moments on an open d shell can be several times too narrow."]}, "run_times": {"this_property": ["r²SCAN relaxation in a fixed cell, 9 runs (44 atoms, 80 k-points, spin-polarised): from 64 s (1 step) to 2.4 min (5 steps) on 16 vCPUs (AMD EPYC), summing to 18 min.", "r²SCAN single point with band energies, 3 runs (44 atoms, 80 k-points, spin-polarised): from 77 s to 84 s (both of those: bands at 45 k-points) on 16 vCPUs (AMD EPYC), summing to 4.0 min.", "Together these used 5.8 vCPU-hours."]}}